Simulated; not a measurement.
{"material": "P-3m1 La₂O₃(0001) on Fm-3m VN(100)", "what": "A dielectric film's permittivity, and the inverse capacitance of its ideal interface, calculated in r²SCAN+rVV10", "check_against_measurements": "The interface capacitance from this method failed its check against measurements, so it is only an ideal, abrupt interface's and shouldn't be taken for a real device's. On six measured capacitors it did worse than guessing, being about 60 m²/F too low for two of amorphous Al₂O₃, for which sapphire stood in, and from 7 too low to 9 too high for the others. The permittivities were far better than guessing, but also missed the bars that were set beforehand: the static one through a few crystals with soft modes, and the electronic one narrowly.", "cell": {"method": "Both lattices are from r²SCAN+rVV10 in VASP, and the electrode is strained to fit the film. This is the pair's smallest fit, whose faces needn't be those that would grow. The learned potential PET-MAD, with D3's dispersion, relaxed 32 placings and chose the endings and how the two lie. r²SCAN+rVV10 in our DFT code then relaxed the stack to 0.01 eV/Å, within any symmetry that it nearly had, and with the electrode's last 3 Å held where that potential left it. The DFT runs have no spin. It wasn't searched for unstable modes, and nothing tests whether the two would react.", "film": {"bulk_lattice_lengths_A": [3.924, 3.924, 6.077], "atoms": 60, "thickness_between_outer_atoms_A": 22.7, "plane_at_the_interface_before_relaxing": "3 O"}, "electrode": {"bulk_lattice_lengths_A": [4.099, 4.099, 4.099], "atoms": 50, "thickness_between_outer_atoms_A": 8.8, "plane_at_the_interface_before_relaxing": "5 V and 5 N", "strain_in_the_plane": "−0.5% and −4.3%"}, "shortest_distance_across": "1.95 Å, from the electrode's V to the film's O"}, "definitions": "The permittivity is along the film's normal. For a film of thickness t, 1/C per area is t/(ε ε₀) plus this one interface's inverse capacitance, and a capacitor's other interface adds its own. t counts from where the film would begin if all its atoms had the density of its middle, and each Å by which that plane is moved into the film adds 11.29/ε m²/F. A negative value only means that the film acts thinner than t. The added oxide thickness is the same quantity in Å of SiO₂. The electrode's imperfect screening is included. A small part of that, the Fermi level's rise within its bands, was worked out from its levels outside the program. Here t counts from 1.09 Å above the electrode's highest atom. Our DFT code's own output counts t from the input's dielectric_boundary, midway between the two sides, and lacks that small part, so it prints another value.", "with_relaxed_ions": {"method": "r²SCAN+rVV10, on 7×3 k-points with 0.15 eV of Gaussian smearing. A charged sheet over the film draws in 3×10¹² electrons per cm², and the values come from a straight line through the potential's change in the film. The ions relax in its field, at 0 K, with the film free along its normal and in shear but clamped in its plane. Constant forces cancel those that the first relaxation left.", "program": "Our DFT code (PAW, 500 eV)", "known_error": "The permittivity was a median of 4% from measurements at room temperature, on 39 crystals, but four of the five measured above 30 came out 18 to 110% too high. The inverse capacitance failed its check, and in trials on about 40 stacks a thicker film, a tighter relaxation or an electrode's finer k-mesh moved it by up to 0.8 m²/F, but for one that then fell into another structure.", "warnings": ["Some of these results are doubtful; see the notes after them."], "errors_from_the_lines_bend_and_any_leak_alone": {"permittivity": 0.3, "inverse_capacitance_m2_per_F": 0.06}, "static_permittivity": 25.3, "inverse_interface_capacitance_m2_per_F": 0.1, "added_oxide_thickness_A": 0.0, "notes_on_the_results": {"warnings": ["The gate stack's results may be inaccurate because the permittivity varies by 1.0% near the middle of the film. Use a thicker film of one material."]}}, "with_frozen_ions": {"method": "r²SCAN+rVV10, on 7×3 k-points with 0.15 eV of Gaussian smearing. A charged sheet over the film draws in 3×10¹² electrons per cm², and the values come from a straight line through the potential's change in the film. The ions are frozen.", "program": "Our DFT code (PAW, 500 eV)", "known_error": "The permittivity was 5% too high on average, against 36 measured crystals. This inverse capacitance wasn't compared with measurements. A k-mesh twice as fine moved it by up to 0.3 m²/F on ten electrodes. VASP repeated it within 0.5 on five of the six stacks that had a value in both codes.", "errors_from_the_lines_bend_and_any_leak_alone": {"permittivity": 0.03, "inverse_capacitance_m2_per_F": 0.2}, "electronic_permittivity": 4.42, "inverse_interface_capacitance_m2_per_F": 0.2, "added_oxide_thickness_A": 0.1}, "bulk_crystal": {"method": "The dielectric response of the film's bulk crystal in r²SCAN+rVV10, along the film's normal, at 0 K and in a fixed cell", "program": "our DFT code", "known_error": "Against measurements, the electronic value was 5% too high on average (41 crystals). The static one was a median of 5% off (43), but up to 60% too high where a mode is soft, and over three times too high in rutile.", "pressure_at_this_lattice_GPa": 0.3, "static_permittivity": 24.9, "electronic_permittivity": 4.42}, "structure": {"about": "As relaxed above. The first 60 atoms are the film's.", "cell_in_the_plane_A": [[3.924, 0.0], [-1.962, 10.195]], "symbols": "O La O La O O La O La O O La O La O O La O La O O La O La O O La O La O O La O La O O La O La O O La O La O O La O La O O La O La O O La O La O V N V N V N V N V N V N V N V N V N V N V N V N V N V N V N V N V N V N V N V N V N V N V N V N V N", "positions_A": "-0.02 2.38 39.34; 1.94 1.25 38.73; -0.02 0.11 37.22; -0.02 2.37 35.74; 1.94 1.24 35.07; -0.02 2.38 33.29; 1.94 1.24 32.64; -0.02 0.11 31.15; -0.02 2.38 29.66; 1.94 1.25 29.01; -0.02 2.37 27.23; 1.94 1.24 26.56; -0.02 0.10 25.07; -0.02 2.36 23.59; 1.94 1.21 22.89; -0.02 2.39 21.17; 1.94 1.27 20.48; -0.02 0.44 18.89; -0.02 2.46 17.52; 1.94 1.52 16.73; 1.94 5.77 39.33; -0.02 4.64 38.73; 1.94 3.50 37.22; 1.94 5.78 35.74; -0.02 4.64 35.09; 1.94 5.78 33.31; -0.02 4.65 32.64; 1.94 3.53 31.14; 1.94 5.77 29.63; -0.02 4.65 28.96; 1.94 5.78 27.16; -0.02 4.62 26.54; 1.94 3.44 25.09; 1.94 5.83 23.60; -0.02 4.65 23.03; 1.94 5.80 21.22; -0.02 4.67 20.56; 1.94 3.66 18.94; 1.94 5.78 17.51; -0.02 4.62 16.61; -0.02 9.17 39.34; 1.94 8.04 38.73; -0.02 6.91 37.22; -0.02 9.17 35.74; 1.94 8.04 35.08; -0.02 9.17 33.29; 1.94 8.04 32.64; -0.02 6.89 31.15; -0.02 9.17 29.67; 1.94 8.03 29.00; -0.02 9.18 27.24; 1.94 8.07 26.56; -0.02 7.01 25.02; -0.02 9.15 23.51; 1.94 8.08 22.83; -0.02 9.14 20.90; 1.94 7.98 20.32; -0.02 6.51 18.99; -0.02 9.38 17.39; 1.94 8.14 17.60; -0.02 4.04 6.28; 1.94 4.04 6.00; 1.94 4.03 8.08; -0.02 4.03 8.23; -0.02 4.05 10.48; 1.94 3.97 10.23; 1.94 4.04 12.33; -0.02 3.96 12.52; -0.02 4.31 14.69; 1.94 4.13 14.54; -0.02 8.12 6.28; 1.94 8.12 6.00; 1.94 8.11 8.08; -0.02 8.11 8.23; -0.02 8.25 10.36; 1.94 8.06 10.22; 1.94 8.32 12.25; -0.02 8.04 12.31; -0.02 8.06 14.17; 1.94 8.14 14.44; 1.94 6.08 6.28; -0.02 6.08 6.00; -0.02 6.07 8.08; 1.94 6.07 8.23; 1.94 5.93 10.38; -0.02 6.09 10.24; -0.02 5.91 12.32; 1.94 6.14 12.33; 1.94 6.14 14.18; -0.02 6.19 14.52; 1.94 2.00 6.28; -0.02 2.00 6.00; -0.02 1.99 8.08; 1.94 1.99 8.23; 1.94 2.05 10.60; -0.02 2.00 10.23; -0.02 2.08 12.90; 1.94 2.00 12.57; 1.94 1.76 14.70; -0.02 2.03 14.84; 1.94 10.16 6.28; -0.02 10.16 6.00; -0.02 10.15 8.08; 1.94 10.15 8.23; 1.94 10.10 10.43; 1.94 0.05 10.28; -0.02 10.13 12.35; -0.02 0.13 12.45; 1.94 10.19 14.36; -0.02 9.99 14.70"}, "run_times": ["structure search with the learned potential PET-MAD and D3 (110 atoms): 192 s on 16 vCPUs (AMD EPYC).", "r²SCAN+rVV10 relaxation of the stack in our DFT code (110 atoms): 1,011 s on 16 vCPUs (AMD EPYC).", "r²SCAN+rVV10 gating of the stack with frozen ions in our DFT code (110 atoms): 423 s on 32 vCPUs (AMD EPYC).", "r²SCAN+rVV10 gating of the stack with relaxed ions in our DFT code (110 atoms): 3,845 s on 60 vCPUs (Intel Xeon).", "r²SCAN+rVV10 dielectric response of the bulk crystal in our DFT code (5 atoms): 27 s on 16 vCPUs (AMD EPYC)."]}